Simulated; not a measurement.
{"material": "amorphous Hf₈₈Y₁₂ oxide", "family": "amorphous high-κ oxides", "design": {"base": "Hf", "second": "Y", "second_percent": 12, "third": null, "third_percent": 0, "fourth": null, "fourth_percent": 0, "nitrogen": 0}, "nominal_atomic_percent": {"Hf": 29.93, "O": 65.99, "Y": 4.08}, "method": "One cell of this glass, which learned potentials quenched from the melt and DFT then relaxed. One cell's values scatter about the glass's. Springs kept the hot anions from pairing. So fast a quench leaves more disorder than a real glass has, and the composition may really crystallise or unmix. VASP then calculated the cells in r²SCAN+rVV10 at one k-point, without spin. A learned potential proposes how the ions follow a strain or a field, and directions in which it slides are pinned. That can leave one cell's modulus a fifth too high. The moduli are Voigt's averages, an upper bound. Neighbours are counted within 1.32 times the cation's usual distance to its three nearest anions, and their means are over the cations. The mean bond length averages each kind of bond's median. The formation energy is from the elements' crystals and molecules, with no correction. The electrons' responses are plain r²SCAN's. The spectrum is of independent electrons on a finer mesh, with the empty bands raised by HSE06's shift. Tauc's line is fitted where α is 30,000 to 200,000 per cm, and no gap is given where it ends well below the cells' lowest transitions. The index is at 633 nm, from ε∞ in a finite field, with that spectrum's dispersion.", "check_against_measurements": {"summary": "Against measurements on dense films and bulk glasses of oxides and oxynitrides, this method's mean error, and its root-mean-square error in a change, were: density 1% low and 5% (45 cases); Young's modulus 18% low and 21% (29 cases); index 1% high and 3% (34 cases); dielectric constant κ 3% low and 37% (76 cases); Tauc gap 13% low and 23% (31 cases, and 1 with no value). Over amorphous materials of all sorts, they were 1% high and 2% for 50 bond lengths, and 1% high and 13% for 53 coordination numbers. No formation energy or thermal conductivity was compared.", "properties": {"density": {"bar": "met", "least_change_taken_as_resolved": "12%"}, "Young's modulus": {"bar": "missed, with an error in a change of 21% (23% among films), against a bar of 11% and 64% for predicting no change", "least_change_taken_as_resolved": "26%"}, "refractive index": {"bar": "missed, with an error in a change of 4.1% among films, against a bar of 3.5% and 19% for predicting no change", "least_change_taken_as_resolved": "7%"}, "dielectric constant κ": {"bar": "missed, with an error in a change of 37% (45% among films), against a bar of 15% and 90% for predicting no change", "least_change_taken_as_resolved": "57%"}, "Tauc gap": {"bar": "missed, with an error in a change of 23%, against a bar of 9% and 39% for predicting no change", "least_change_taken_as_resolved": "26%"}, "mean bond length": {"bar": "missed, with an error in a change of 2.7% among films, against a bar of 2% and 22% for predicting no change", "least_change_taken_as_resolved": "4%"}, "mean coordination number": {"bar": "missed, with an error in a change of 13% (15% among films), against a bar of 10% and 69% for predicting no change", "least_change_taken_as_resolved": "17%"}}}, "atoms_in_the_cell": {"Hf": 30, "O": 66, "Y": 4}, "density_g_per_cm3": 9.021, "youngs_modulus_gpa": 152.398, "mean_coordination": 6.559, "mean_bond_length_angstrom": 2.134, "formation_energy_ev_per_atom": -3.742, "static_dielectric_constant": 17.888, "refractive_index": 2.082, "tauc_gap_ev": 5.396, "bulk_modulus_gpa": 131.579, "shear_modulus_gpa": 58.302, "electronic_dielectric_constant": 4.21, "hse06_gap_between_levels_at_gamma_ev": 5.312, "failures": [], "structure_from_the_learned_potential": {"cubic_cell_side_angstrom": 10.838, "positions_angstrom": {"Hf": [[8.774, 7.17, 9.53], [0.723, 3.448, 5.752], [9.773, 7.306, 2.582], [6.603, 1.849, 7.937], [6.35, 5.552, 7.203], [4.674, 8.691, 4.727], [1.618, 4.515, 0.232], [10.077, 6.434, 5.72], [3.934, 1.827, 10.742], [2.867, 7.194, 2.145], [6.152, 7.228, 1.363], [7.02, 6.218, 4.204], [3.115, 9.655, 9.323], [5.935, 0.95, 4.946], [7.024, 8.969, 7.15], [3.449, 5.466, 5.245], [1.043, 6.451, 8.338], [6.18, 0.344, 1.828], [8.45, 3.457, 5.587], [9.451, 4.129, 8.875], [6.511, 9.6, 10.087], [6.636, 3.95, 10.625], [10.24, 9.627, 7.568], [1.032, 1.508, 1.484], [3.119, 0.306, 3.538], [0.929, 1.253, 8.9], [9.029, 1.615, 0.086], [9.557, 3.686, 2.654], [1.514, 8.746, 5.103], [0.181, 9.121, 0.269]], "O": [[7.813, 4.113, 3.732], [7.757, 6.793, 2.417], [6.373, 9.239, 1.354], [1.221, 5.371, 6.529], [1.54, 6.412, 0.972], [10.415, 2.676, 9.849], [5.666, 2.28, 1.145], [10.011, 2.354, 4.591], [5.276, 7.386, 3.275], [4.478, 1.872, 3.826], [7.623, 0.25, 0.303], [2.702, 8.935, 3.204], [6.003, 5.097, 1.313], [3.132, 10.14, 5.318], [4.955, 8.765, 8.93], [3.032, 0.958, 1.592], [9.744, 6.119, 7.829], [3.148, 0.894, 9.019], [4.202, 7.2, 0.699], [5.055, 1.957, 6.622], [6.088, 7.438, 5.76], [0.186, 10.17, 5.567], [0.531, 7.292, 4.062], [0.787, 3.432, 1.858], [10.696, 8.151, 9.213], [5.813, 5.157, 9.169], [8.835, 7.385, 4.447], [5.046, 10.302, 3.384], [5.383, 4.969, 4.689], [7.279, 7.103, 7.957], [4.891, 10.794, 10.768], [8.031, 5.526, 5.869], [1.469, 2.45, 7.392], [6.605, 10.753, 8.297], [3.514, 3.84, 0.765], [0.483, 7.857, 6.68], [1.182, 0.811, 3.407], [2.713, 3.595, 5.366], [9.972, 0.621, 8.195], [10.285, 4.722, 4.682], [8.325, 3.269, 1.036], [2.558, 7.746, 8.629], [9.84, 1.533, 2.017], [9.92, 3.501, 7.013], [8.351, 9.132, 8.927], [2.155, 9.203, 0.188], [8.199, 5.215, 9.996], [3.182, 5.525, 3.201], [7.872, 2.577, 9.465], [3.183, 7.474, 5.467], [0.113, 5.227, 9.769], [5.209, 2.675, 9.308], [5.823, 10.002, 5.819], [7.366, 0.73, 3.419], [1.345, 10.148, 8.358], [0.019, 0.296, 0.003], [8.667, 9.375, 6.282], [7.557, 1.644, 5.978], [7.281, 3.774, 7.349], [6.87, 7.573, 10.385], [10.026, 5.449, 2.061], [2.544, 5.052, 9.221], [1.875, 2.331, 10.527], [4.307, 5.3, 7.101], [10.522, 9.305, 2.266], [9.513, 7.726, 0.543]], "Y": [[9.81, 0.224, 3.933], [4.707, 3.846, 2.615], [4.2, 6.549, 9.43], [3.535, 3.173, 7.636]]}}, "structure_relaxed_by_dft": {"cubic_cell_side_angstrom": 10.759, "positions_angstrom": {"Hf": [[8.759, 7.052, 9.5], [0.729, 3.482, 5.643], [9.738, 7.146, 2.395], [6.724, 1.83, 7.843], [6.219, 5.518, 7.21], [4.668, 8.568, 4.729], [1.074, 4.417, 0.224], [9.741, 6.765, 5.639], [4.022, 1.57, 10.541], [2.758, 7.14, 2.053], [6.123, 7.194, 1.328], [6.922, 5.982, 4.008], [3.203, 9.45, 9.146], [6.055, 0.91, 4.887], [6.896, 8.747, 7.169], [3.262, 5.48, 5.387], [1.01, 6.392, 8.236], [6.168, 0.365, 1.826], [8.467, 3.55, 5.548], [9.328, 4.136, 8.742], [6.589, 9.51, 10.003], [6.581, 3.878, 10.619], [10.184, 9.531, 7.603], [1.165, 1.38, 1.489], [3.22, 0.324, 3.585], [1.039, 1.214, 8.834], [9.091, 1.542, 10.733], [9.52, 3.559, 2.591], [1.501, 8.771, 5.108], [0.241, 8.995, 0.357]], "O": [[7.794, 4.013, 3.661], [7.728, 6.305, 2.139], [6.476, 9.201, 1.369], [1.43, 5.296, 6.455], [0.966, 7.347, 1.305], [10.518, 2.924, 9.893], [5.506, 2.321, 1.069], [10.021, 2.442, 4.43], [5.435, 7.347, 3.294], [4.619, 1.866, 3.79], [7.54, 0.369, 0.244], [2.823, 8.805, 3.279], [5.573, 5.039, 1.21], [3.181, 10.134, 5.361], [5.138, 8.786, 8.63], [3.205, 1.087, 1.667], [9.69, 6.002, 7.666], [3.205, 0.841, 8.789], [4.169, 7.461, 0.69], [5.17, 1.833, 6.516], [5.841, 7.275, 5.916], [0.048, 10.122, 5.605], [0.343, 7.425, 4.111], [0.943, 3.26, 1.989], [10.66, 8.131, 9.177], [5.701, 5.073, 9.18], [8.554, 7.346, 4.107], [5.082, 10.206, 3.364], [5.224, 4.863, 4.523], [7.273, 6.934, 7.992], [4.855, 10.551, 10.642], [7.844, 5.56, 5.767], [1.459, 2.322, 7.224], [6.734, 10.687, 8.176], [2.788, 5.167, 0.905], [0.557, 7.82, 6.686], [1.243, 0.589, 3.359], [2.687, 3.486, 5.091], [9.895, 0.62, 8.398], [10.121, 4.861, 4.779], [8.258, 3.161, 1.02], [2.623, 7.507, 8.778], [9.849, 1.533, 1.931], [9.913, 3.371, 6.977], [8.33, 9.044, 8.881], [2.211, 9.488, 0.081], [8.089, 5.137, 9.962], [2.997, 5.697, 3.392], [7.949, 2.575, 9.352], [3.116, 7.501, 5.594], [10.597, 5.574, 9.807], [5.248, 2.576, 9.204], [6.017, 9.83, 5.664], [7.435, 0.729, 3.328], [1.407, 10.055, 8.166], [0.136, 0.349, 10.744], [8.756, 8.586, 6.394], [7.667, 1.647, 5.914], [7.333, 3.814, 7.323], [6.849, 7.515, 10.305], [10.257, 5.235, 1.77], [2.12, 4.805, 9.12], [2.072, 2.355, 10.503], [4.228, 5.002, 7.1], [10.235, 9.361, 2.257], [9.27, 7.816, 0.544]], "Y": [[9.736, 0.18, 3.791], [4.274, 3.905, 2.719], [3.873, 5.971, 9.801], [3.553, 2.881, 7.418]]}}, "run_times": ["melt and quench on the learned potential PET-MAD-S 1.6, 6 runs (100 atoms): 3,780 to 5,684 s each on 4 vCPUs (Intel Xeon).", "r²SCAN+rVV10 relaxation in VASP, 6 runs (100 atoms): 290 to 1,684 s each on 16 vCPUs (AMD EPYC, Intel Xeon).", "r²SCAN response to a field in VASP, 4 runs (100 atoms): 1,002 to 2,289 s each on 16 vCPUs (AMD EPYC, Intel Xeon).", "r²SCAN+rVV10 force constants in VASP, 4 runs (100 atoms): 783 to 890 s each on 16 vCPUs (AMD EPYC, Intel Xeon).", "r²SCAN+rVV10 elastic constants in VASP, 6 runs (100 atoms): 756 to 1,644 s each on 16 vCPUs (AMD EPYC, Intel Xeon).", "HSE06 levels in VASP, 4 runs (100 atoms): 243 to 394 s each on 16 vCPUs (AMD EPYC, Intel Xeon).", "r²SCAN optical spectrum in VASP, 4 runs (100 atoms): 603 to 820 s each on 16 vCPUs (AMD EPYC, Intel Xeon)."]}